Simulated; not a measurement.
{"formula": "Ba2PtGaO6", "space_group": "R-3m", "property": "lattice thermal conductivity", "of": {"temperature_K": 300}, "method": {"name": "the phonons' Boltzmann equation by relaxation times, with three-phonon and isotope scattering but none by electrons or spins, and wave-like tunnelling between branches, on forces from r²SCAN", "program": "The DFT code and phono3py 4.13, with our own scripts for the force constants", "known_error": "In our tests near 300 K, some in PBEsol, crystals that were too anharmonic for this method or had imaginary modes came out at 0.3 to 4 times the measured value."}, "notes": ["The crystal is taken as perfectly ordered, and any mixing of its elements on one kind of site, as in a solid solution, would usually lower the conductivity, and greatly if their masses differ widely.", "An element's sites are numbered in the order in which the structure lists them.", "The supercells' electrons are smeared by 0.2 eV, which weakens any anomaly that comes from the Fermi surface.", "The values leave out spin–orbit coupling.", "The remaining notes are on the crystal's structure and ground state.", "Without a U, r²SCAN can turn an insulating oxide or halide with moments into a metal.", "The magnetic orders were compared without spin–orbit coupling, which is strong on Pt, and can change which is lowest.", "r²SCAN can give a metal moments that are too large, or that the real one lacks, and can choose the wrong order."], "caution": "Some of these results are doubtful; see the notes after them.", "structure": {"cell": {"a": 5.738, "c": 28.661}, "sites": [["Ba", "6c", 0, 0, 0.1273], ["Ba", "6c", 0, 0, 0.2864], ["Pt", "3a", 0, 0, 0], ["Pt", "3b", 0, 0, 0.5], ["Ga", "6c", 0, 0, 0.4069], ["O", "18h", 0.1519, 0.8481, 0.4552], ["O", "18h", 0.1639, 0.8361, 0.04]], "relaxed_in": "r²SCAN", "starting_structure": "a calculated one from the Alexandria database"}, "values": {"conductivity_W_per_m_K": null}, "ground_state": {"method": "r²SCAN", "program": "dft", "energy_above_hull_meV_per_atom": 40, "magnetic_order": "ferromagnetic"}, "notes_on_the_results": {"notes": ["The conductivity isn't settled, since the fitted force constants give imaginary phonons, among them one of 24i cm⁻¹ at Γ, with 84% of its kinetic energy on O (80% on O2) and 13% on Ba (11% on Ba2), so the crystal may be unstable at 0 K in this method, though the error from the fit or the k-points can be as large in a soft mode.", "With the imaginary modes simply left out, phono3py gives 0.83 W/(m K) at 300 K, as a mean over directions, with principal values from 0.83 to 0.84. That is by relaxation times and tunnelling, and without four-phonon scattering. It may be far off, and counts as no value. In our test in DFT, five real crystals with modes of up to 110i cm⁻¹ came out at 0.3 to 1.9 times their measured conductivities.", "The forces are those of the ferromagnetic state that was calculated, at 0 K. Heat that the spins carry is left out, and so is their scattering of phonons. That scattering would lower the lattice's part, above all where the spins are disordered. In r²SCAN the crystal has no gap, or one of under 0.1 eV. Heat that electrons carry, which is most of a good metal's, is left out, and so is their scattering of phonons. In our test, InAs, InSb and black phosphorus, whose calculated gaps are under 0.1 eV, came within 13% of their measured conductivities. Cu, TiC and θ-TaN came within 15% of the lattice's part in published calculations that have that scattering, but W was 4 times as high. Al was about 2 to 3.5 times as high as published even without it. TiN, HfN, TaC and NbC, which were checked for their high values, were 4 to 9 times as high as published lattice parts.", "Its harmonic spectrum, by frozen waves, has a mode of 22i cm⁻¹ at Γ, so the crystal may distort at 0 K, and all of this is for the undistorted structure. r²SCAN can invent an imaginary mode in a magnetic metal: in our test it gave a stable ferromagnet (hcp Co) a large one, in two programs. In those waves only one wavevector has an imaginary mode, as in that test, so it may well be invented, and the same error may be in the other modes.", "The remaining notes are on the crystal's structure and ground state.", "The Pt ions lie on a symmetry axis and, by a rough count from the net moment, may have their d level partly filled. Uniform strains that split it led to no clearly lower state, but no run started from a Jahn–Teller distortion that alternates from ion to ion. So r²SCAN could have missed a gap that needs such a distortion, or an order of the orbitals or charges."]}, "run_times": {"this_property": ["Drawing of randomly displaced supercells: 2 s on 4 vCPUs (AMD EPYC).", "r²SCAN single point, 74 runs (spin-polarised): from 31 s (60 atoms, 25 k-points) to 8.5 min (100 atoms, 30 k-points) on 16 vCPUs, summing to 3.0 h.", "phono3py, harmonic phonons, after a fit of force constants to given forces (20 atoms, 441 q-points): 98 s on 16 vCPUs (AMD EPYC).", "phono3py, phonon Boltzmann transport by relaxation times with three-phonon scattering, after a fit of force constants to given forces (20 atoms, 441 q-points): 5.3 min on 16 vCPUs (AMD EPYC).", "Together these used 50 vCPU-hours."]}}